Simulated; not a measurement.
{"formula": "MnGa2Se4", "space_group": "I-42m", "property": "magnetocrystalline anisotropy and orbital moments", "method": {"name": "r²SCAN with spin–orbit coupling, in the projected form, by second variation", "program": "dft", "known_error": "On insulators with first-row d³ or high-spin d⁵ ions in our tests, it missed the measured anisotropy by up to 0.35 meV per magnetic atom. On eight of those in the DFT code, second variation missed by up to 0.13 meV, which was half of that crystal's measured value, and gave the wrong sign for one with a tiny anisotropy. r²SCAN has no unique form for spins that can tilt. On 60 random magnets with small cells, in the DFT code but with older PAW data and coarser k-meshes, the spin–orbit part in its multicollinear form, which we trust less, differed from the projected form's by a median of 21%, and had the other sign for 6. In the projected form, second variation came within 10% of self-consistent runs for 56 of the 58 of those that had both."}, "notes": ["These values belong to the calculated collinear order, which may well not be the real one, and another order would have others.", "The anisotropy is for 0 K, and includes the dipolar energy. We haven't tested the orbital moments against measurements.", "The remaining notes are on the crystal's structure and ground state.", "A real form can lie above another if it is made at high pressure or temperature. DFT can also misrank two forms, as r²SCAN puts rutile above anatase, and hcp Co above bcc.", "r²SCAN can choose the wrong magnetic order, or give one to a crystal that really has none."], "caution": "Some of these results are doubtful; see the notes after them.", "structure": {"cell": {"a": 5.469, "c": 11.677}, "sites": [["Mn", "2a", 0, 0, 0], ["Ga", "4d", 0, 0.5, 0.25], ["Se", "8i", 0.232, 0.232, 0.3755]], "relaxed_in": "r²SCAN", "starting_structure": "a calculated one from the Materials Project"}, "values": {"anisotropy_constant_MJ_per_m3": -0.16, "anisotropy_energy_meV_per_magnetic_atom": -0.18, "easy_plane_at_right_angles_to": "c", "direction_is_clear_of_the_known_error": false, "orbital_moments_μB": {"spins along c": {"Mn": 0.01}, "spins along a": {"Mn": 0.014}}}, "ground_state": {"method": "r²SCAN", "program": "dft", "energy_above_hull_meV_per_atom": 12, "magnetic_order": "antiferromagnetic"}, "notes_on_the_results": {"notes": ["In the calculated order, spins are parallel out to 5.47 Å, and opposed in all of the Mn–Mn pairs at 7.00 Å and in none at 7.73 Å. The real crystal's pattern can be another.", "Spin–orbit coupling is added to the collinear state by second variation. In r²SCAN the spin moments within atomic spheres are Mn ±4.27 μB. Without spin–orbit coupling, and on a rough k-mesh, the gap is about 1.3 eV.", "The spins come out lying in the plane at right angles to c. Along c they cost 0.177 meV per magnetic atom more, so K = −0.162 MJ/m³, to within about 0.001 from the k-points and their smearing. In our tests on insulators semilocal functionals have missed by as much as this K, so which direction is easiest is in some doubt.", "In meV per magnetic atom, the energy along a less that along c is made of −0.127 from spin–orbit coupling in second variation and −0.049 from the dipolar fields between the atoms (without a sample's shape). Half the change in each element's spin–orbit energy is Mn −0.076, Ga −0.003, Se −0.049. That splits what two elements cause together equally between them, and would add up to the first part if second order were exact.", "Orbital moments are means over a site's atoms, projected on orthogonalised (Löwdin) atomic orbitals, in second variation, and positive where parallel to the atom's spin.", "The dipolar part is summed over the spin density of the run without spin–orbit coupling. It leaves out each atom's field on itself, taking an atom to be all the points that lie nearest to it. With touching spheres as the atoms, it would be −0.051 meV per magnetic atom, in place of −0.049.", "In its projected form, r²SCAN sees the spin density only along the direction that is being tested, so a tilt of the spins away from that direction has no exchange field.", "The finest k-mesh has 288 points, with a smearing of 0.05 eV. The directions are compared by their free energies at that smearing. The PAW data and the cutoff, of 528 eV, are the defaults of the DFT code.", "The remaining notes are on the crystal's structure and ground state.", "The crystal lies 12 meV per atom above another structure of this formula, a measured one (COD 7222755) in space group I-4.", "Without a U, the gap in r²SCAN of a compound with moments on an open d shell can be several times too narrow."]}, "run_times": {"this_property": ["r²SCAN single point (14 atoms, 36 k-points, spin-polarised): 25 s on 4 vCPUs (Intel Xeon).", "NumPy and SciPy, dipolar sum over the spin density: 13 s on 4 vCPUs (Intel Xeon).", "r²SCAN single point with force-theorem magnetic anisotropy, continued from the converged state, 2 runs (14 atoms, 36 k-points, spin-polarised): 2.2 min and 5.6 min (288-point k-mesh for the non-self-consistent bands) on 4 vCPUs (Intel Xeon).", "Together these used 34 vCPU-minutes."]}}